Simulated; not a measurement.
{"formula": "Cs3Sr2PaO6", "space_group": "C2/m", "property": "refractive index and optical absorption", "method": {"name": "r²SCAN by independent particles, moved to HSE06's gap, without excitons, local fields, phonons or spin–orbit coupling", "program": "dft", "known_error": "In our tests on 54 crystals with direct gaps over 1.2 eV, it missed the refractive index measured below the gap by 3% on average, while Abbe numbers were about a quarter too high, and absorption near the edge was often only half the measured."}, "notes": ["If p, d or f levels of Pa form a band edge, spin–orbit coupling mixes them, which can brighten a weak or forbidden transition, though not one that parity forbids, and can shrink the spread between polarisations. r²SCAN misplaces the f levels of Pa, so the transitions from or to them are unreliable.", "The onsets share the error of HSE06's gap. In our three tests on gaps that end in an empty f level, HSE06 without spin–orbit coupling lay 0 to 1.1 eV above the measured optical gap.", "Coordinates of k are in the reciprocal axes of the conventional cell.", "The remaining notes are on the crystal's structure and ground state.", "Few compounds of Pa have been made, so a missing competing phase is likelier than usual.", "Where empty 5f levels set the gap, that in r²SCAN can be far narrower than a hybrid functional's, and we haven't tested it against measurement.", "With spin–orbit coupling a gap in r²SCAN is usually too narrow, so it needn't be nearer the real one than the gap without."], "caution": "Some of these results are doubtful; see the notes after them.", "structure": {"cell": {"a": 6.434, "b": 11.139, "c": 7.18, "beta": 107.18}, "sites": [["Cs", "2a", 0, 0, 0], ["Cs", "4g", 0, 0.3306, 0], ["Sr", "4h", 0, 0.1666, 0.5], ["Pa", "2d", 0, 0.5, 0.5], ["O", "4i", 0.2666, 0, 0.6749], ["O", "8j", 0.2029, 0.3544, 0.671]], "relaxed_in": "r²SCAN", "starting_structure": "a calculated one from the Alexandria database"}, "values": {"refractive_index_at_long_wavelengths": 1.86, "electronic_permittivity": 3.47, "refractive_index_at_589_nm": 1.9, "refractive_index_at_589_nm_by_polarisation": {"perpendicular to the ab plane": 1.88, "along a": 1.9, "along b": 1.9}, "birefringence_at_long_wavelengths": 0.022, "birefringence_at_589_nm": 0.022, "abbe_number": 37, "onset_of_direct_absorption_at_1_per_μm_eV": 4.66, "onset_above_band_gap_eV": 0.4, "onset_of_direct_absorption_at_10_per_μm_eV": 5.63, "direct_absorption_at_589_nm_per_μm": 0, "efficiency_of_an_ideal_solar_cell_0.5_μm_thick_by_direct_absorption_percent": 0.0}, "ground_state": {"method": "r²SCAN", "program": "dft", "energy_above_hull_meV_per_atom": 0, "magnetic_order": "none"}, "notes_on_the_results": {"notes": ["Every transition is moved up by 0.98 eV, which makes the least direct gap 4.27 eV, as in HSE06. That is also its band gap, to within 0.02 eV.", "The transition across r²SCAN's least direct gap, at the zone-boundary point k = (0.5, 0.5, −0.5), is weak: its Kane energy 2|p|²/m is 0.02 eV, as a mean over polarisations. The first transition at that point whose mean Kane energy is 1 eV or more lies 2.81 eV higher.", "Direct absorption that is under 1 per μm, but can still matter in a thick piece, begins at the least direct gap of 4.27 eV.", "Some polarisation reaches 1 per μm at 4.62 eV, and at 4.70 eV all of them do, a spread of 0.08 eV. The first polarisation lies at 21° from a and the last at 32° from a, 53° apart.", "Up to 11 eV, the mean ε₂, smoothed by 0.1 eV, has peaks of 2.1 at 6.2 eV, 4.3 at 7.8 eV, 4.4 at 8.3 eV and 3.4 at 9.6 eV.", "Spin–orbit coupling, which is left out, narrows the least direct gap by 0.28 eV, and may move the onsets by as much."]}, "run_times": {"this_property": ["HSE06 single point with band energies (12 atoms, 3×3×3 k-mesh, bands at 7 k-points): 98 s on 16 vCPUs (Intel Xeon).", "r²SCAN single point with independent-particle optics (12 atoms, 84 k-points, 118 bands, k·p interpolation between the k-points): 1.8 min on 4 vCPUs (Intel Xeon).", "r²SCAN single point with independent-particle optics (12 atoms, 84 k-points, 1 k-point for the optics, 45 empty bands): 33 s on 4 vCPUs (Intel Xeon).", "Together these used 36 vCPU-minutes."]}}